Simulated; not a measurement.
{"material": "amorphous Ge₄₁As₂₀Sn₈Te₃₁", "nominal_atomic_percent": {"As": 20.0, "Ge": 41.0, "Sn": 8.0, "Te": 31.0}, "how_its_cells_were_made": "A learned potential (a NEP) cooled 6 melts of about 100 atoms (starting temperature 1200 K) at 0.7 K/ps, under 0.3 GPa, and another, PET-MAD, annealed them. VASP, in r²SCAN+rVV10 without spin, then relaxed each glass's atoms and volume at 0 K. The melts were cooled under a load, which was chosen to bring six trial glasses near their measured densities. So fast a quench leaves more disorder than a real glass has, and the composition may really crystallise or unmix.", "cells": 6, "density": {"method": "The volume that VASP's r²SCAN+rVV10 gave after the learned potential's quench.", "known_error": "It was about 4% under the measured density in 32 chalcogenide glasses and films.", "g_per_cm3": 5.49}, "thermal_conductivity": {"method": "Calculated by the harmonic theory of Allen and Feldman, in r²SCAN+rVV10 without spin, by our plane-wave PAW DFT code. That relaxed each cell's atoms again at its volume, to 0.003 eV/Å, and found its force constants by perturbation theory, at 300 eV and Γ. They were interpolated to 4×4×4 wavevectors. The long-ranged forces of the Born charges are left out in every cell, where the filled and empty levels at that k-point, which may be a defect's, lie within 0.5 eV, and the levels there are smeared by 0.05 eV. A mode's diffusivity sums its couplings to the others by the heat flux, and we gave that sum's delta function a Gaussian's standard deviation of 0.37 to 0.38 meV, which is four spacings of the lower half of the modes. The modes have Bose–Einstein statistics, and the structure is frozen at every temperature. Anharmonicity, the long free paths of sound waves, any electrons' heat and a film's interfaces are left out.", "known_error": "It usually reads low, and it failed its check on changes. For about 35 chalcogenide glasses and films at room temperature, it gave a median of about 0.75 of the measured value, and 0.6 to 1.15 for eight in ten. Most bulk selenides read about 0.7, as did Ge₂Sb₂Te₅, the best-measured film, while one laboratory's films and two Te-rich glasses mostly read high. It followed the changes among bulk Ge–Ga–Se glasses, but among like tellurides it did worse than assuming none. Other temperatures are unchecked, and many such glasses soften or crystallise below 600 K.", "numerical_tests": "In tests on about ten chalcogenide cells, another k-point moved the value at 300 K by up to 4%, and the recommended 500 eV by about 1% at most. Leaving out the Born charges' forces lowered it by 2 to 6%. VASP's force constants, with our own sum, gave 7% more in one cell. Twice the atoms moved GeSe₂'s by −1 ± 3%.", "cautions": ["Some of these results are doubtful; see the notes after them."], "at_300_k_w_per_m_k": 0.182, "its_standard_error_over_the_cells": 0.004, "by_cell_at_300_k_w_per_m_k": {"1": 0.177, "2": 0.175, "3": 0.188, "4": 0.173, "5": 0.183, "6": 0.196}, "thermal_diffusivity_at_300_k_mm2_per_s": 0.13, "by_temperature_w_per_m_k": {"100 K": 0.166, "150 K": 0.175, "200 K": 0.179, "250 K": 0.181, "300 K": 0.182, "400 K": 0.183, "500 K": 0.184, "600 K": 0.184}, "notes_on_the_results": {"cautions": ["In cell 3, some interpolated modes away from Γ are imaginary, and are left out."]}}, "minimum_thermal_conductivity": {"method": "Cahill and Pohl's formula, for comparison, with the speeds of sound from Voigt's averages of VASP's r²SCAN+rVV10 elastic constants. For those a learned potential proposed how the ions follow a strain.", "known_error": "It reads high. For about 35 chalcogenides, the value at 300 K was a median 1.3 times the measured one, and 1.1 to 2.1 for eight in ten. Such cells' Young's moduli average about 14% under the measured ones, so the speeds are probably a little low.", "longitudinal_and_transverse_speeds_km_per_s": [2.88, 1.59], "at_300_k_w_per_m_k": 0.35, "at_high_temperature_w_per_m_k": 0.36}, "thermodynamics": {"method": "Our harmonic sums over the same r²SCAN+rVV10 modes of our DFT code, at constant volume.", "known_error": "They weren't checked against measurements. They leave out anharmonicity, expansion, the glass transition and the configurational entropy.", "heat_capacity_j_per_g_k": {"100 K": 0.196, "150 K": 0.229, "200 K": 0.243, "250 K": 0.251, "300 K": 0.255, "400 K": 0.26, "500 K": 0.262, "600 K": 0.263}, "vibrational_entropy_at_300_k_j_per_k_and_mole_of_atoms": 42.5, "zero_point_energy_mev_per_atom": 23.9}, "vibrations": {"method": "Our sums over the same harmonic r²SCAN+rVV10 modes and Allen–Feldman diffusivities of our DFT code, with the cells pooled. A participation ratio is 1 where all atoms share a mode's energy equally.", "known_error": "They weren't checked against measurements. In four cells of various glasses, VASP's wavenumbers agreed within about 5 cm⁻¹ (root mean square). So small a cell describes the lowest band poorly, and overstates a localised mode's participation ratio.", "columns": ["per cent of the modes", "their mean diffusivity in mm²/s", "per cent of the conductivity at 300 K", "their mean participation ratio at Γ"], "by_wavenumber_per_cm": {"0 to 20": [1.3, 0.75, 8.1, 0.26], "20 to 40": [7.7, 0.329, 20.2, 0.39], "40 to 60": [12.6, 0.24, 24.1, 0.44], "60 to 80": [13.3, 0.186, 19.6, 0.48], "80 to 100": [10.4, 0.134, 11.0, 0.43], "100 to 120": [6.7, 0.092, 4.8, 0.3], "120 to 140": [6.1, 0.063, 3.0, 0.25], "140 to 160": [6.4, 0.052, 2.5, 0.23], "160 to 180": [7.0, 0.04, 2.1, 0.2], "180 to 200": [6.2, 0.031, 1.4, 0.17], "200 to 220": [6.5, 0.025, 1.2, 0.14], "220 to 240": [6.8, 0.02, 1.0, 0.13], "240 to 260": [5.2, 0.015, 0.6, 0.1], "260 to 280": [3.3, 0.009, 0.2, 0.08], "280 to 300": [0.4, 0.001, 0.0, 0.03], "300 to 320": [0.1, 0.0, 0.0, 0.03]}}, "run_times": ["r²SCAN+rVV10 relaxation, perturbation theory and Allen–Feldman sums in our DFT code, 6 runs (100 atoms): 767 to 845 s each on 16 vCPUs (AMD EPYC)."]}